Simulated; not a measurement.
{"material": "amorphous SiO₂/largely crystalline HfO₂ with an oxide layer of 50% La and 50% Na", "family": "dipole layers between amorphous silica and largely crystalline hafnia", "design": {"dopant": "Na", "codopant": "La", "share": 50}, "added_cations_1e14_per_cm2": {"La": 3.63, "Na": 3.63}, "method": "Learned potentials made this structure. NEP89 quenched the two films, and PET-MAD relaxed them, and then, with every mass set to 25 u, melted the middle of the stack at 5000 K, held it at 3200 K for 4.5 ps, cooled it to 1400 K in 9 ps and then to 100 K, and relaxed it. r²SCAN at 500 eV (PAW, Γ point, dipole correction) then relaxed it for up to 12 steps, towards 0.12 eV/Å. Atoms tagged 0 stayed where the potentials put them, and those tagged 2 moved as one body. The undoped stacks' and crystalline oxides' values were calculated beforehand in the DFT code, with the same PAW files. A threshold shift is the vacuum step of a blank, which is the same stack with a layer of HfO₂, less this stack's.", "check_against_measurements": "This method missed its check: for six elements, differences between mean shifts were 0.32 V off, where 0.25 was allowed and predicting no change gives 0.44. That supports a large change's direction, and not its size. The other quantities are unchecked. No measured shift was compared for Na.", "limits": "There is no silicon channel, gate metal or fixed charge, and the layer was put at the interface by hand. The potentials have no explicit long-range electrostatics. PET-MAD's energies favour large dipoles more than r²SCAN's do, so it probably exaggerates differences between layers. The slab's free faces can set its gap. The melt's height is fixed by an assumed volume for each oxide, which the added thickness mostly repeats.", "note": "This is one small glass. Its step scatters from glass to glass by 0.6 to 1.2 V, depending on the layer, so only the mean of many is a prediction. A state's shares are as the DFT code divides it among the atoms, and another division would give other shares.", "zero_of_the_shifts": "The blank only adds HfO₂ to HfO₂, which should shift nothing, yet its vacuum step lies 0.26 ± 0.05 V from that of the stack with no layer, for an unknown cause. So the zero of these shifts is unsure by about that much, and those from the blank were mostly more negative than the measured ones.", "threshold_shift_of_all_cells_V": {"mean": -1.167, "standard_error": 0.083, "cells": 125, "mean_from_the_stack_with_no_layer": -0.897}, "r2SCAN": {"vacuum_step_hafnia_less_silica_eV": -0.024, "slab_gap_eV": 4.036, "highest_filled_state_shares": {"O": 0.95, "Si": 0.0, "Hf": 0.04, "La": 0.01, "Na": 0.0}, "lowest_empty_state_shares": {"O": 0.66, "Si": 0.23, "Hf": 0.07, "La": 0.02, "Na": 0.02}, "threshold_shift_V": -1.391, "largest_force_left_eV_per_angstrom": 0.278, "dopants": {"La": {"effective_coordination_number": 5.22, "oxygen_bond_angstrom": 2.41, "share_of_its_oxygens_on_Si": 0.39, "share_of_its_oxygens_on_Hf": 0.61}, "Na": {"effective_coordination_number": 3.98, "oxygen_bond_angstrom": 2.331, "share_of_its_oxygens_on_Si": 0.44, "share_of_its_oxygens_on_Hf": 0.75}}, "Si_O_Si_bridges": 42, "oxygens_on_one_Si": 12, "O_O_bonds": 0}, "structure_from_the_learned_potentials": {"cell_angstrom": [10.5, 10.5, 29.0], "elements": "O O O O O Si Si O Si Si Si O Si Si O O O Si O Si Si O O Si Si Si O O O O O Si O O O O O O O O Si O O O Si O O O O O O O O Si O O O Si Si O Si Si Si O Si O Si O O O O O Hf O O O Hf O Hf O O O O O O O Hf O O O Hf Hf O O O O Hf O O O O O O Hf Hf O Hf O Hf O O Hf O O Hf Hf O O Hf O Hf O Hf O Hf O Hf O O Hf O Hf O O Hf O O O O O O O Hf Hf La Na O La O La O O O La Na Na O Na O O", "tags": "1010110000001111001011010011000100110011101000010101110010110100101101102112222212121122122122212121111111122221112221122112111222121212212112111111111111111111", "positions_angstrom": [[10.277, 7.28, 10.994], [6.463, 9.793, 5.412], [7.798, 5.531, 12.659], [7.145, 3.904, 5.793], [5.073, 2.48, 11.232], [9.381, 0.691, 9.176], [5.062, 9.721, 6.25], [4.737, 3.018, 6.336], [2.286, 0.317, 6.33], [1.471, 7.931, 7.599], [6.609, 5.971, 8.685], [3.157, 4.156, 8.066], [0.021, 5.368, 14.404], [0.229, 5.724, 11.156], [1.33, 8.164, 9.175], [5.257, 4.992, 12.202], [5.326, 6.929, 8.311], [5.747, 4.28, 6.528], [1.405, 4.942, 15.028], [3.699, 2.698, 7.526], [0.466, 8.672, 10.419], [4.257, 2.968, 13.705], [3.79, 0.089, 5.694], [5.304, 3.397, 12.589], [8.681, 3.822, 6.361], [6.807, 9.943, 8.679], [9.917, 9.862, 9.957], [6.162, 7.54, 12.144], [4.597, 8.189, 6.14], [6.177, 4.528, 8.078], [0.676, 4.201, 8.705], [3.878, 2.018, 10.259], [8.748, 3.639, 7.981], [8.982, 10.395, 5.473], [0.141, 5.194, 12.696], [6.826, 5.865, 10.248], [1.889, 9.407, 7.041], [8.011, 6.479, 7.964], [9.756, 2.119, 9.901], [7.736, 0.695, 9.227], [2.14, 4.298, 9.382], [4.516, 2.015, 8.745], [6.851, 3.009, 12.966], [9.978, 0.842, 7.689], [9.97, 1.032, 6.073], [5.452, 10.163, 7.789], [8.366, 7.775, 5.65], [2.642, 3.098, 10.334], [2.732, 6.909, 7.346], [1.432, 9.287, 11.546], [0.962, 0.732, 5.466], [1.72, 8.099, 17.098], [4.016, 8.762, 11.272], [3.244, 7.904, 16.55], [9.45, 2.54, 5.714], [2.49, 1.681, 7.203], [5.902, 10.158, 12.473], [7.912, 9.303, 5.991], [5.626, 8.931, 11.493], [6.403, 9.156, 10.033], [9.066, 6.73, 6.705], [6.512, 5.99, 11.847], [4.341, 6.862, 7.001], [4.889, 5.607, 6.096], [2.951, 9.92, 11.727], [9.337, 5.275, 6.023], [9.776, 3.614, 9.231], [3.043, 10.39, 13.236], [0.046, 7.358, 7.035], [1.709, 5.496, 10.46], [9.58, 4.585, 10.578], [7.828, 9.237, 7.625], [9.708, 9.508, 22.048], [4.578, 4.277, 17.941], [4.232, 6.056, 19.885], [0.321, 0.759, 21.769], [7.04, 7.758, 23.139], [5.888, 2.508, 23.578], [4.449, 2.506, 22.059], [3.08, 9.5, 23.521], [9.486, 9.585, 19.73], [0.636, 6.009, 23.584], [10.102, 9.743, 15.851], [5.889, 6.012, 23.578], [4.176, 0.615, 17.969], [9.506, 2.472, 19.946], [7.04, 4.259, 23.144], [3.079, 6.003, 23.532], [4.171, 9.544, 20.01], [0.322, 4.257, 21.772], [9.705, 2.509, 22.051], [2.71, 7.609, 19.549], [3.043, 0.757, 21.573], [5.568, 4.256, 21.762], [3.08, 2.499, 23.537], [9.362, 7.897, 17.763], [9.707, 6.009, 22.047], [4.209, 2.453, 19.845], [0.636, 2.506, 23.588], [6.729, 0.601, 17.913], [6.664, 8.013, 17.833], [7.04, 5.82, 19.051], [1.658, 9.354, 19.444], [5.423, 2.284, 18.068], [0.38, 2.526, 18.309], [9.398, 6.083, 19.964], [0.186, 9.555, 17.842], [5.57, 7.755, 21.753], [4.451, 6.005, 22.058], [3.046, 7.744, 21.573], [8.327, 2.512, 23.516], [8.181, 7.734, 19.379], [5.52, 2.444, 16.111], [7.074, 2.76, 19.146], [1.788, 7.754, 23.158], [1.787, 4.254, 23.164], [8.296, 4.258, 21.559], [3.772, 9.036, 15.573], [5.469, 6.194, 17.791], [8.296, 0.763, 21.559], [7.037, 0.759, 23.142], [1.752, 5.933, 19.279], [2.75, 0.691, 19.446], [8.327, 9.509, 23.509], [2.956, 4.246, 19.371], [7.143, 9.902, 15.13], [8.156, 0.782, 19.408], [3.044, 4.246, 21.58], [0.637, 9.506, 23.585], [4.453, 9.505, 22.05], [9.42, 0.947, 17.803], [1.789, 0.754, 23.16], [3.712, 6.371, 16.264], [0.324, 7.759, 21.764], [8.389, 4.342, 19.43], [5.888, 9.508, 23.572], [8.328, 6.012, 23.511], [1.414, 0.804, 17.845], [8.298, 7.756, 21.556], [6.986, 9.508, 19.876], [9.492, 4.005, 17.796], [5.566, 0.758, 21.757], [8.765, 3.69, 12.8], [5.537, 9.569, 18.517], [4.937, 0.35, 14.55], [7.546, 4.054, 16.004], [9.359, 4.181, 14.618], [8.015, 7.784, 15.69], [1.948, 3.701, 17.607], [3.429, 4.115, 15.668], [1.688, 2.513, 19.828], [4.124, 7.978, 18.009], [6.518, 5.939, 16.186], [8.73, 0.9, 15.341], [0.446, 5.948, 17.385], [7.346, 1.083, 11.675], [9.956, 6.783, 14.846], [1.43, 9.178, 14.52], [3.201, 0.614, 10.634], [9.143, 1.804, 13.148]]}, "structure_after_r2SCAN": {"cell_angstrom": [10.5, 10.5, 29.0], "elements": "O O O O O Si Si O Si Si Si O Si Si O O O Si O Si Si O O Si Si Si O O O O O Si O O O O O O O O Si O O O Si O O O O O O O O Si O O O Si Si O Si Si Si O Si O Si O O O O O Hf O O O Hf O Hf O O O O O O O Hf O O O Hf Hf O O O O Hf O O O O O O Hf Hf O Hf O Hf O O Hf O O Hf Hf O O Hf O Hf O Hf O Hf O Hf O O Hf O Hf O O Hf O O O O O O O Hf Hf La Na O La O La O O O La Na Na O Na O O", "tags": "1010110000001111001011010011000100110011101000010101110010110100101101102112222212121122122122212121111111122221112221122112111222121212212112111111111111111111", "positions_angstrom": [[10.31, 7.364, 10.958], [6.463, 9.793, 5.412], [7.963, 5.593, 12.636], [7.145, 3.904, 5.793], [4.939, 2.508, 11.302], [9.374, 0.726, 9.177], [5.062, 9.721, 6.25], [4.737, 3.018, 6.336], [2.286, 0.317, 6.33], [1.471, 7.931, 7.599], [6.609, 5.971, 8.685], [3.157, 4.156, 8.066], [0.458, 5.46, 14.335], [0.329, 5.83, 11.089], [1.344, 8.23, 9.16], [5.402, 4.991, 12.302], [5.326, 6.929, 8.311], [5.747, 4.28, 6.528], [1.933, 5.025, 14.733], [3.699, 2.698, 7.526], [0.525, 8.753, 10.427], [4.87, 2.933, 13.902], [3.79, 0.089, 5.694], [5.59, 3.373, 12.529], [8.681, 3.822, 6.361], [6.807, 9.943, 8.679], [9.952, 9.943, 10.008], [6.209, 7.525, 12.109], [4.597, 8.189, 6.14], [6.177, 4.528, 8.078], [0.676, 4.201, 8.705], [3.842, 2.041, 10.247], [8.748, 3.639, 7.981], [8.982, 10.395, 5.473], [0.364, 5.329, 12.615], [6.847, 5.831, 10.242], [1.889, 9.407, 7.041], [8.011, 6.479, 7.964], [9.74, 2.154, 9.905], [7.736, 0.691, 9.218], [2.145, 4.32, 9.357], [4.516, 2.015, 8.745], [7.167, 2.991, 12.485], [9.978, 0.842, 7.689], [9.97, 1.032, 6.073], [5.452, 10.163, 7.789], [8.366, 7.775, 5.65], [2.595, 3.112, 10.314], [2.732, 6.909, 7.346], [1.527, 9.324, 11.544], [0.962, 0.732, 5.466], [2.358, 8.592, 17.047], [4.118, 8.831, 11.243], [3.845, 8.345, 16.455], [9.45, 2.54, 5.714], [2.49, 1.681, 7.203], [6.177, 10.164, 12.305], [7.912, 9.303, 5.991], [5.735, 8.913, 11.428], [6.463, 9.034, 9.949], [9.066, 6.73, 6.705], [6.633, 5.994, 11.864], [4.341, 6.862, 7.001], [4.889, 5.607, 6.096], [3.044, 9.996, 11.651], [9.337, 5.275, 6.023], [9.776, 3.644, 9.238], [3.272, 10.622, 13.076], [0.046, 7.358, 7.035], [1.775, 5.602, 10.335], [9.666, 4.653, 10.576], [7.828, 9.237, 7.625], [10.587, 10.073, 21.922], [5.394, 4.768, 17.737], [5.113, 6.636, 19.706], [1.2, 1.323, 21.643], [7.919, 8.323, 23.014], [6.767, 3.073, 23.453], [5.328, 3.071, 21.933], [3.959, 10.065, 23.395], [10.324, 10.126, 19.633], [1.515, 6.574, 23.459], [10.578, 10.227, 15.871], [6.768, 6.576, 23.453], [5.069, 1.226, 17.758], [10.39, 3.039, 19.838], [7.92, 4.824, 23.019], [3.958, 6.568, 23.407], [5.027, 10.112, 19.856], [1.201, 4.821, 21.646], [10.584, 3.073, 21.925], [3.538, 8.181, 19.442], [3.922, 1.322, 21.448], [6.448, 4.821, 21.637], [3.959, 3.064, 23.412], [10.141, 8.4, 17.723], [10.586, 6.573, 21.922], [5.088, 3.019, 19.714], [1.516, 3.07, 23.462], [7.637, 1.103, 17.806], [7.439, 8.518, 17.804], [7.882, 6.248, 18.756], [2.516, 9.934, 19.331], [6.386, 2.867, 17.91], [1.216, 3.063, 18.191], [10.204, 6.62, 19.844], [0.924, 10.118, 17.768], [6.449, 8.319, 21.627], [5.33, 6.569, 21.932], [3.925, 8.309, 21.447], [9.206, 3.077, 23.391], [8.97, 8.244, 19.291], [7.087, 3.11, 16.09], [7.928, 3.241, 19.148], [2.668, 8.318, 23.032], [2.666, 4.818, 23.038], [9.175, 4.823, 21.434], [4.184, 9.367, 15.303], [6.21, 6.738, 17.637], [9.175, 1.327, 21.434], [7.916, 1.324, 23.016], [2.612, 6.481, 19.223], [3.628, 1.263, 19.285], [9.206, 10.074, 23.383], [3.823, 4.784, 19.239], [7.584, 10.384, 15.037], [8.996, 1.332, 19.348], [3.923, 4.811, 21.454], [1.516, 10.071, 23.46], [5.332, 10.07, 21.925], [10.264, 1.519, 17.763], [2.668, 1.319, 23.034], [4.261, 6.802, 16.22], [1.203, 8.324, 21.638], [9.238, 4.868, 19.326], [6.768, 10.073, 23.446], [9.207, 6.577, 23.386], [2.26, 1.342, 17.695], [9.177, 8.321, 21.431], [7.807, 10.065, 19.777], [10.325, 4.542, 17.681], [6.446, 1.323, 21.631], [9.04, 3.823, 12.744], [6.381, 10.127, 18.387], [5.376, 0.514, 14.309], [8.453, 4.922, 16.14], [9.802, 4.292, 14.558], [8.794, 8.395, 15.665], [2.754, 4.283, 17.48], [4.007, 4.613, 15.516], [2.565, 3.063, 19.68], [4.87, 8.569, 17.784], [7.153, 6.659, 15.97], [9.031, 1.574, 15.546], [1.142, 6.521, 17.376], [8.034, 0.809, 12.024], [10.469, 6.872, 14.884], [1.86, 9.664, 14.562], [3.17, 0.604, 10.46], [9.482, 2.005, 13.198]]}, "run_times": ["melt and quench of 2 cells with the learned potential PET-MAD, 64 runs (160 atoms): 2,275 to 6,032 s each on 4 vCPUs (AMD EPYC, Intel Xeon).", "r²SCAN relaxation, 125 runs (160 atoms): 146 to 963 s each on 16 vCPUs (AMD EPYC, Intel Xeon).", "HSE06 single point, 4 runs (160 atoms): 442 to 851 s each on 16 vCPUs (AMD EPYC, Intel Xeon)."]}